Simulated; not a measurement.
{"formula": "ScAl7N8", "space_group": "Cm", "property": "core-level shift in X-ray photoemission", "of": {"line": "Sc 2p", "reference": "scandium, in space group 194"}, "method": {"name": "r²SCAN without spin–orbit coupling, with a core electron taken out of one atom in a supercell of 64 atoms, and the valence electrons relaxed (ΔSCF). Our own script subtracts the reference crystal's result", "program": "VASP 6.6.1, with our DFT code and pydefect 0.10.1 for a charged supercell's images", "known_error": "In our tests on 31 lines of mostly covalent crystals with a gap and no oxygen or halogen, it missed the measured shifts by 0.3 eV on average, usually too high, and by about 0.9 in diamond, AlN and ZnS, while in ionic oxides most shifts were about 1 eV too high."}, "notes": ["The hole leaves the supercell charged. The screening part includes a correction of +0.52 eV for its periodic images, with the electrons' permittivity of 4.5 to 4.6 that our DFT code gives in r²SCAN.", "Counted from the valence band's top, as the known error's measurements of such crystals are too, a shift tells as much of that top as of the atom's charge. Counted from the Fermi level, as most spectra are, the line would lie higher by up to that top's real distance from the conduction band. The top is r²SCAN's, whose error differs between kinds of state, so a small shift between two crystals with unlike tops may be the functional's.", "A positive shift is a higher binding energy than the reference's. The initial-state part is from the level's depth in the ground state, and the screening part is positive where the hole is screened less well than in the reference. Satellites, vibrations and surfaces are left out.", "The level's depth is from the crystal's own cell, and the screening part from two runs of the supercell with the same settings, with the hole and without. There the hole's atom is a species of its own, and the others may have softer PAW files.", "The reference was calculated at its measured structure.", "The remaining notes are on the crystal's structure and ground state.", "The gap in r²SCAN is typically 20 to 30% too narrow, by our tests."], "structure": {"cell": {"a": 10.037, "b": 6.321, "c": 7.426, "beta": 132.42}, "sites": [["Sc", "2a", 0, 0, 0], ["Al", "2a", 0.0914, 0, 0.6677], ["Al", "2a", 0.5068, 0, 0.0055], ["Al", "2a", 0.5827, 0, 0.6645], ["Al", "4b", 0.2544, 0.253, 0.5017], ["Al", "4b", 0.3413, 0.2476, 0.1728], ["N", "2a", 0.2063, 0, 1.0004], ["N", "2a", 0.2828, 0, 0.6683], ["N", "2a", 0.7004, 0, 0.0034], ["N", "2a", 0.762, 0, 0.6476], ["N", "4b", 0.0329, 0.2643, 0.1804], ["N", "4b", 0.4455, 0.2523, 0.5033]], "relaxed_in": "r²SCAN", "starting_structure": "an ordered model of a disordered alloy, made by putting other elements into a structure from the Materials Project or the Crystallography Open Database and relaxing it with the learned potential PET-OMat"}, "values": {"binding_energy_from_the_valence_band_top_eV": 397.18, "binding_energy_shift_eV": -1.12, "initial_state_part_eV": -3.48, "screening_part_eV": 2.36, "counted_from": "the valence band's top", "reference_counted_from": "the Fermi level"}, "ground_state": {"method": "r²SCAN", "program": "our DFT code", "energy_above_hull_meV_per_atom": 84, "magnetic_order": "none"}, "run_times": {"this_property": ["Our DFT code, r²SCAN DFPT permittivity and Born charges with their ground state (16 atoms, 63 k-points, further k-points of its own for the field's response): 11 s on 16 vCPUs (AMD EPYC).", "pydefect, image-charge correction: 1 s on 4 vCPUs (Intel Xeon).", "Its runs, timed or not, include those on its reference."]}}